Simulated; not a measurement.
{"formula": "BaZn2(BO3)2", "space_group": "P-1", "property": "electronic permittivity and Born charges", "method": {"name": "HSE06 perturbation theory, with the ions held, on the structure from r²SCAN", "program": "dft", "known_error": "In our tests of HSE06 on 19 crystals without moments, the electronic permittivity was typically 2% from the measured one, and at worst 35% too low."}, "notes": ["The indices and the reflectance, at normal incidence, hold well below the gap and above the vibrations, and the polarisability is by Clausius and Mossotti's relation. A single permittivity is a mean over directions, and the single index and the reflectance follow from the mean electronic permittivity. The principal indices are listed lowest first, and the birefringence is their spread.", "Tensors have x along a and y in the plane of a and b, and a Born tensor is that of the atom at its site's listed position, with a row for each direction of the field. An element's sites are numbered in the structure's order.", "The structure's stability wasn't tested in HSE06.", "The remaining notes are on the crystal's structure and ground state.", "The gap in r²SCAN is typically 20 to 30% too narrow, by our tests."], "caution": "The crystal's structure or ground state is in some doubt; see the notes after the results.", "values": {"electronic_permittivity": 2.8, "refractive_index": 1.67, "principal_refractive_indices": [1.617, 1.688, 1.716], "birefringence": 0.099, "reflectance_below_the_gap": 0.064, "electronic_polarisability_Å3_per_formula_unit": 13.2, "electronic_permittivity_tensor": [[2.84, -0.03, 0.09], [-0.03, 2.91, -0.05], [0.09, -0.05, 2.66]], "born_charges_e": [{"site": "Ba", "mean": 2.71, "tensor": [[2.66, 0.1, 0.16], [0.18, 2.5, -0.11], [0.08, -0.08, 2.98]]}, {"site": "Zn", "mean": 2.04, "tensor": [[2.04, 0.04, -0.05], [-0.12, 2.17, -0.17], [-0.01, -0.2, 1.9]]}, {"site": "B", "mean": 2.06, "tensor": [[2.53, -0.4, 0.78], [0.05, 2.86, 0.08], [0.77, 0.08, 0.78]]}, {"site": "O1", "mean": -1.83, "tensor": [[-1.88, 0.69, -0.05], [0.55, -2.32, 0.34], [0.01, 0.29, -1.29]]}, {"site": "O2", "mean": -1.78, "tensor": [[-1.65, -0.11, -0.38], [-0.28, -2.52, -0.04], [-0.37, -0.01, -1.18]]}, {"site": "O3", "mean": -1.83, "tensor": [[-2.38, -0.27, -0.37], [-0.3, -1.43, -0.16], [-0.43, -0.13, -1.69]]}]}, "structure": {"cell": {"a": 4.964, "b": 5.14, "c": 6.901, "alpha": 86.95, "beta": 72.48, "gamma": 62.17}, "sites": [["Ba", "1a", 0, 0, 0], ["Zn", "2i", 0.439, 0.3073, 0.6414], ["B", "2i", 0.2578, 0.3154, 0.279], ["O", "2i", 0.0186, 0.5497, 0.2283], ["O", "2i", 0.3105, 0.032, 0.2489], ["O", "2i", 0.4819, 0.3506, 0.3439]], "relaxed_in": "r²SCAN", "starting_structure": "a calculated one from the Alexandria database"}, "ground_state": {"method": "r²SCAN", "program": "dft", "energy_above_hull_meV_per_atom": 38, "magnetic_order": "none"}, "notes_on_the_results": {"notes": ["The remaining notes are on the crystal's structure and ground state.", "Another structure of this formula, a measured one (COD 1511004) in space group P2_12_12_1, lies 33 meV per atom below the crystal."]}, "run_times": {"this_property": ["HSE06 single point (11 atoms, 18 k-points): 7 s on 16 vCPUs (Intel Xeon).", "HSE06 DFPT permittivity and Born charges with their ground state (11 atoms, 18 k-points, further k-points of its own for the field's response): 61 s on 16 vCPUs (Intel Xeon).", "Together these used 18 vCPU-minutes."]}}